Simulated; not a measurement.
{"material": "amorphous Co₆₆B₂₂Ta₁₂", "nominal_atomic_percent": {"B": 22.0, "Co": 66.0, "Ta": 12.0}, "how_its_cells_were_made": "The learned potential PET-OMat-S 1.0 cooled 4 melts of about 100 atoms (starting temperature 3400 to 4100 K) at 94 to 110 K/ps, with its pressure corrected to DFT's, to 45% of their starting temperature, and then to 300 K in a few ps. VASP, in r²SCAN at one k-point, with collinear spin from a ferromagnetic start, then relaxed each glass's atoms and volume at 0 K. So fast a quench leaves more disorder than a real glass has, and the composition may really crystallise or unmix.", "cell": "Number 3 of 4. One cell's values scatter about the glass's.", "atoms_in_the_cell": {"B": 22, "Co": 66, "Ta": 12}, "structure": {"method": "A learned potential's quench, relaxed in r²SCAN by VASP.", "cubic_cell_side_angstrom": 10.133, "positions_angstrom": {"B": [[2.13, 8.48, 4.43], [4.31, 0.51, 10.03], [4.83, 6.48, 9.2], [8.49, 3.23, 6.61], [5.01, 6.49, 2.39], [2.63, 8.34, 8.66], [1.83, 8.88, 2.5], [3.74, 5.01, 9.46], [4.14, 7.6, 7.92], [1.68, 6.24, 0.88], [4.96, 6.39, 4.17], [4.98, 8.22, 1.7], [7.56, 9.6, 9.45], [7.38, 7.95, 2.04], [6.96, 8.54, 5.39], [3.89, 3.28, 1.78], [6.33, 2.54, 8.73], [9.9, 3.35, 4.27], [8.82, 8.38, 8.44], [9.94, 6.82, 3.29], [0.13, 0.17, 7.5], [8.77, 4.96, 6.29]], "Co": [[8.65, 3.83, 2.56], [3.49, 5.09, 2.94], [3.02, 6.26, 4.98], [6.04, 8.31, 3.59], [5.02, 2.78, 6.99], [9.35, 1.96, 1.08], [4.99, 7.67, 5.89], [5.05, 4.38, 4.91], [9.3, 1.66, 3.41], [0.23, 3.56, 6.23], [1.63, 1.74, 7.36], [3.76, 7.87, 3.26], [8.47, 6.09, 1.72], [6.66, 5.59, 3.05], [8.34, 7.79, 3.81], [3.09, 1.6, 1.28], [2.43, 4.37, 0.65], [5.77, 2.01, 4.73], [6.13, 6.82, 0.66], [0.76, 8.45, 7.99], [8.05, 7.99, 0.17], [10.05, 4.04, 0.27], [1.33, 2.02, 4.89], [9.27, 5.35, 4.38], [6.9, 4.31, 7.09], [1.25, 2.08, 10.0], [1.72, 6.98, 2.93], [7.57, 3.52, 4.7], [4.48, 8.58, 9.66], [7.36, 6.07, 8.85], [3.88, 9.43, 4.96], [7.13, 1.85, 6.73], [2.76, 3.68, 6.11], [9.15, 4.61, 8.18], [8.81, 8.92, 6.08], [0.53, 7.42, 5.11], [5.9, 10.1, 6.07], [0.89, 0.31, 1.56], [6.17, 9.63, 0.91], [7.2, 1.74, 2.36], [2.41, 6.4, 8.91], [2.42, 0.45, 3.49], [7.58, 0.22, 4.36], [7.6, 1.37, 10.02], [5.55, 4.37, 8.97], [5.79, 3.43, 2.8], [0.51, 5.24, 2.1], [2.24, 0.1, 9.45], [1.49, 9.86, 5.96], [3.56, 1.48, 5.65], [9.44, 1.25, 5.91], [1.55, 4.03, 8.46], [8.16, 0.13, 7.76], [2.63, 7.82, 6.6], [9.74, 9.83, 9.74], [5.48, 2.17, 0.6], [8.96, 6.85, 7.07], [9.93, 8.07, 1.71], [1.66, 8.18, 0.36], [4.99, 4.75, 1.07], [1.48, 4.65, 4.33], [5.84, 0.58, 8.66], [3.41, 9.44, 1.41], [3.62, 6.71, 0.95], [8.4, 9.86, 1.89], [3.53, 2.77, 3.73]], "Ta": [[9.43, 2.24, 8.49], [6.98, 6.2, 5.5], [3.61, 2.6, 9.01], [3.8, 9.99, 7.54], [4.29, 5.42, 7.13], [0.01, 9.57, 3.94], [6.45, 8.13, 7.89], [1.05, 5.78, 6.81], [1.28, 2.87, 2.43], [4.96, 0.57, 2.93], [7.48, 3.96, 0.34], [9.88, 6.51, 9.57]]}}, "density": {"method": "The volume that VASP's r²SCAN gave after the learned potential's quench.", "known_error": "Against 31 measured amorphous metals it was 3% high on average, and its root-mean-square error in a change was 9%.", "g_per_cm3": 10.1}}